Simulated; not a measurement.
{"material": "Fm-3m YSb(100) on P6₃/mmc V₂AlC(10-10)", "family": "joints between two conductors", "design": {"substrate": "V2AlC", "film": "YSb", "fit": 1}, "method": "One abrupt interface between two stoichiometric slabs in vacuum, at 0 K, with the film strained to the substrate. Indices are on the axes of each space group's standard setting. Each crystal was relaxed beforehand in r²SCAN+rVV10 in VASP. The learned potential PET-MAD ranked its faces and endings, and with D3 chose the arrangement, and but for magnetic metals and some other magnets set the film's thinning and inner displacements and each slab's far face, which DFT holds as they are. r²SCAN+rVV10 in our DFT code (PAW, 480 eV, dipole correction) relaxed up to 6 Å on each side of the interface, and the same atoms of each slab alone, for up to three pairs of endings. The values are those of the pair with the highest work of separation less the cost of its two cuts, which is the potential's less what the bare slabs gain in DFT.", "check_against_measurements": {"summary": "The works were compared with published values for 30 pairs. The 6 pairs of solid elements, whose values rest on estimated surface energies, were 0.27 J/m² off (root mean square), but the 24 of a metal on a carbide, nitride or boride, mostly measured as liquid drops and then raised by 28% (the median by which the solid metals' calculated surface energies exceed their liquids' measured surface tensions), were 1.3 J/m² too high on average, and their differences hardly beat predicting none (1.15 against 1.26 J/m²). The work functions of 41 faces, nearly all of elements, were 0.31 eV off, and 0.11 eV too low on average. Works between other compounds, and the distance, are unchecked. About a fifth of the library was added after this comparison: most of its magnets, ordered alloys and semimetals, every crystal of over 24 atoms, and those with Pr, Nd or a noble gas.", "properties": {"work of separation": {"bar": "missed, with an error in a change of 1.18 J/m², against a bar of 0.45 and 1.44 for predicting no change", "least_change_taken_as_resolved": "1.45 J/m²"}, "contact potential": {"bar": "missed, with an error in a change of 0.41 eV, against a bar of 0.30 and 0.82 for predicting no change", "least_change_taken_as_resolved": "0.45 eV"}}}, "warnings": ["Nothing tests how far the two crystals would react in time, or whether this interface could be grown. Other faces, endings or oxygen contents can give very different values."], "caution": "Some of these results are doubtful; see the notes after them.", "substrate": {"formula": "V2AlC", "space_group": "P6_3/mmc", "lattice_lengths_A": [2.88, 2.88, 13.097], "face": "(10-10)", "cells_in_the_ending": 1, "outer_planes_before_relaxing": "Al, V₂ at 0.8 Å, C₂ at 1.7 Å, V₂Al at 2.5 Å", "on_the_relaxed_bare_face": "each element's outermost atom lies at a depth of 0.0 Å for Al, 0.9 Å for V and 1.4 Å for C", "bare_work_function_eV": 4.37}, "film": {"formula": "YSb", "space_group": "Fm-3m", "lattice_lengths_A": [6.192, 6.192, 6.192], "face": "(100)", "cells_in_the_ending": 1, "outer_planes_before_relaxing": "YSb, YSb at 3.1 Å", "on_the_relaxed_bare_face": "each element's outermost atom lies at a depth of 0.0 Å for Sb and 0.2 Å for Y", "note": "The lattice lengths are the unstrained crystal's, and the bare levels the strained film's.", "bare_work_function_eV": 4.09}, "fit": "6 cells of YSb(100) on 3 of V₂AlC(10-10), with [011] along [1-210], in 113.1 Å² and 168 atoms; the film is strained by −0.3% and −1.4% in the plane and +0.4% along its normal", "values": {"work_of_separation_J_per_m2": 1.25, "shortest_distance_across_A": 2.58, "contact_potential_eV": -0.28}, "standard_errors": {}, "definitions": {"work_of_separation_J_per_m2": "The energy to part the interface into two relaxed slabs, with the film still strained.", "shortest_distance_across_A": "The shortest distance between an atom of the substrate and one of the film.", "contact_potential_eV": "The film's work function less the substrate's, on the bare faces that join."}, "search": ["the learned potential PET-MAD, with D3's dispersion, relaxed 32 placings, and has a work of separation of 1.38 J/m² for this one", "V₂AlC ends, before relaxing and in one cell of its face, in Al, V₂ at 0.8 Å, C₂ at 1.7 Å, V₂Al at 2.5 Å", "YSb ends, before relaxing and in one cell of its face, in YSb, YSb at 3.1 Å"], "other_endings": [], "bonding": "shortest distance across 2.58 Å (Y–C, the film's atom first); contacts within 1.17 times their covalent radii and 0.7 Å of both atoms' shortest: Y–C 3.5 per nm² at 2.58 Å, Sb–V 8.8 per nm² at 2.61–3.27 Å, Y–Al 3.5 per nm² at 2.79–3.20 Å, Sb–Al 2.7 per nm² at 2.85–2.94 Å, Y–V 3.5 per nm² at 3.11–3.12 Å", "structure": {"cell_A": [[8.639, 0.0, 0.0], [0.0, 13.097, 0.0], [0.0, 0.0, 38.4]], "symbols": "Al V V C C V V Al V V Al C C V V Al V V Al C C V V Al V V Al C C V V Al V V Al C C V V Al Al V V C C V V Al V V Al C C V V Al V V Al C C V V Al V V Al C C V V Al V V Al C C V V Al Al V V C C V V Al V V Al C C V V Al V V Al C C V V Al V V Al C C V V Al V V Al C C V V Al Y Sb Y Sb Y Sb Y Sb Y Sb Y Sb Y Sb Y Sb Y Sb Y Sb Y Sb Y Sb Y Sb Y Sb Y Sb Y Sb Y Sb Y Sb Y Sb Y Sb Y Sb Y Sb Y Sb Y Sb", "substrate_atoms": 120, "positions_from_the_learned_potential_A": [[0.0, 9.82, 7.26], [1.45, 7.65, 8.08], [1.45, 11.99, 8.08], [0.0, 0.12, 8.59], [0.0, 6.42, 8.59], [1.44, 5.43, 9.53], [1.44, 1.11, 9.53], [1.44, 9.82, 9.59], [0.0, 7.66, 10.34], [0.0, 11.99, 10.34], [0.0, 3.27, 10.33], [1.44, 0.04, 11.18], [1.44, 6.5, 11.18], [0.0, 5.4, 12.02], [0.0, 1.15, 12.02], [8.64, 9.82, 12.01], [1.44, 7.67, 12.81], [1.44, 11.98, 12.81], [1.44, 3.27, 12.82], [0.0, 0.0, 13.65], [0.0, 6.55, 13.65], [1.44, 5.44, 14.53], [1.44, 1.11, 14.53], [1.44, 9.82, 14.49], [0.01, 7.68, 15.3], [0.01, 11.97, 15.3], [8.6, 3.27, 15.15], [1.44, 13.04, 16.2], [1.44, 6.6, 16.2], [2.89, 5.45, 17.05], [2.89, 1.1, 17.05], [2.87, 9.82, 16.96], [1.44, 7.69, 17.88], [1.44, 11.95, 17.88], [1.44, 3.27, 17.27], [8.62, 12.92, 18.85], [8.61, 6.72, 18.85], [1.44, 5.48, 19.39], [1.44, 1.06, 19.4], [0.02, 3.27, 19.36], [2.88, 9.82, 7.26], [4.33, 7.65, 8.08], [4.33, 11.99, 8.08], [2.88, 0.12, 8.59], [2.88, 6.42, 8.59], [4.32, 5.43, 9.53], [4.32, 1.11, 9.53], [4.32, 9.82, 9.59], [2.88, 7.66, 10.34], [2.88, 11.99, 10.34], [2.88, 3.27, 10.33], [4.32, 0.04, 11.18], [4.32, 6.5, 11.18], [2.88, 5.4, 12.02], [2.88, 1.15, 12.02], [2.88, 9.82, 12.01], [4.32, 7.67, 12.81], [4.32, 11.98, 12.81], [4.32, 3.27, 12.82], [2.88, 0.0, 13.65], [2.88, 6.55, 13.65], [4.32, 5.44, 14.5], [4.32, 1.11, 14.5], [4.31, 9.82, 14.49], [2.87, 7.68, 15.3], [2.87, 11.97, 15.3], [2.92, 3.27, 15.15], [4.31, 13.04, 16.14], [4.31, 6.61, 16.14], [5.76, 5.47, 16.9], [5.76, 1.08, 16.91], [5.76, 9.82, 16.98], [4.32, 7.69, 17.79], [4.32, 11.96, 17.79], [4.43, 3.27, 17.42], [2.91, 12.92, 18.85], [2.91, 6.72, 18.85], [4.37, 5.42, 19.23], [4.37, 1.11, 19.24], [2.86, 3.27, 19.36], [5.76, 9.82, 7.26], [7.21, 7.65, 8.08], [7.21, 11.99, 8.08], [5.76, 0.12, 8.59], [5.76, 6.42, 8.59], [7.2, 5.43, 9.53], [7.2, 1.11, 9.53], [7.2, 9.82, 9.59], [5.76, 7.66, 10.34], [5.76, 11.99, 10.34], [5.76, 3.27, 10.33], [7.2, 0.04, 11.18], [7.2, 6.5, 11.18], [5.76, 5.4, 12.02], [5.76, 1.15, 12.02], [5.76, 9.82, 12.01], [7.2, 7.67, 12.81], [7.2, 11.98, 12.81], [7.2, 3.27, 12.82], [5.76, 0.0, 13.65], [5.76, 6.55, 13.65], [7.2, 5.44, 14.5], [7.2, 1.11, 14.5], [7.21, 9.82, 14.49], [5.76, 7.71, 15.28], [5.76, 11.94, 15.28], [5.76, 3.27, 15.14], [7.21, 13.04, 16.14], [7.21, 6.61, 16.14], [8.63, 5.45, 17.05], [8.63, 1.1, 17.05], [0.01, 9.82, 16.96], [7.2, 7.69, 17.79], [7.21, 11.96, 17.79], [7.09, 3.27, 17.42], [5.76, 12.96, 18.65], [5.76, 6.68, 18.64], [7.15, 5.43, 19.23], [7.15, 1.11, 19.24], [5.76, 3.27, 19.81], [1.45, 1.08, 30.88], [7.93, 3.26, 31.14], [7.93, 3.26, 27.97], [1.45, 1.07, 27.88], [1.45, 1.04, 24.93], [7.9, 3.26, 25.01], [8.02, 3.26, 22.1], [1.44, 1.01, 22.02], [1.45, 9.81, 30.88], [7.93, 11.99, 31.14], [7.93, 11.99, 27.97], [1.45, 9.8, 27.88], [1.45, 9.81, 24.69], [7.92, 11.98, 24.7], [8.01, 11.96, 21.26], [1.44, 9.81, 21.46], [1.45, 5.44, 30.88], [7.93, 7.62, 31.14], [7.93, 7.62, 27.97], [1.45, 5.44, 27.88], [1.45, 5.48, 24.93], [7.92, 7.64, 24.7], [8.01, 7.67, 21.27], [1.44, 5.51, 22.01], [5.77, 1.08, 30.88], [3.61, 3.26, 31.14], [3.61, 3.26, 27.97], [5.77, 1.07, 27.88], [5.77, 1.02, 24.85], [3.64, 3.26, 25.0], [3.52, 3.26, 22.1], [5.76, 1.09, 21.69], [5.77, 9.81, 30.88], [3.61, 11.99, 31.14], [3.61, 11.99, 27.97], [5.77, 9.8, 27.88], [5.77, 9.81, 24.59], [3.61, 11.98, 24.7], [3.52, 11.96, 21.27], [5.76, 9.81, 21.4], [5.77, 5.44, 30.88], [3.61, 7.62, 31.14], [3.61, 7.62, 27.97], [5.77, 5.44, 27.88], [5.77, 5.5, 24.85], [3.61, 7.64, 24.7], [3.52, 7.67, 21.27], [5.77, 5.44, 21.69]], "relaxed_positions_A": [[0.0, 9.82, 7.26], [1.45, 7.65, 8.08], [1.45, 11.99, 8.08], [0.0, 0.12, 8.59], [0.0, 6.42, 8.59], [1.44, 5.43, 9.53], [1.44, 1.11, 9.53], [1.44, 9.82, 9.59], [0.0, 7.66, 10.34], [0.0, 11.99, 10.34], [0.0, 3.27, 10.33], [1.44, 0.04, 11.18], [1.44, 6.5, 11.18], [0.0, 5.4, 12.02], [0.0, 1.15, 12.02], [8.64, 9.82, 12.01], [1.44, 7.67, 12.81], [1.44, 11.98, 12.81], [1.44, 3.27, 12.82], [0.0, 0.0, 13.65], [0.0, 6.55, 13.65], [1.44, 5.44, 14.55], [1.44, 1.11, 14.55], [1.44, 9.82, 14.5], [0.01, 7.68, 15.32], [0.01, 11.96, 15.32], [8.58, 3.27, 15.17], [1.44, 13.03, 16.21], [1.44, 6.61, 16.21], [2.89, 5.48, 17.02], [2.89, 1.07, 17.03], [2.86, 9.82, 17.03], [1.44, 7.67, 17.91], [1.44, 11.97, 17.91], [1.44, 3.27, 17.28], [8.6, 12.94, 18.87], [8.6, 6.7, 18.87], [1.44, 5.48, 19.43], [1.44, 1.06, 19.44], [0.07, 3.27, 19.42], [2.88, 9.82, 7.26], [4.33, 7.65, 8.08], [4.33, 11.99, 8.08], [2.88, 0.12, 8.59], [2.88, 6.42, 8.59], [4.32, 5.43, 9.53], [4.32, 1.11, 9.53], [4.32, 9.82, 9.59], [2.88, 7.66, 10.34], [2.88, 11.99, 10.34], [2.88, 3.27, 10.33], [4.32, 0.04, 11.18], [4.32, 6.5, 11.18], [2.88, 5.4, 12.02], [2.88, 1.15, 12.02], [2.88, 9.82, 12.01], [4.32, 7.67, 12.81], [4.32, 11.98, 12.81], [4.32, 3.27, 12.82], [2.88, 0.0, 13.65], [2.88, 6.55, 13.65], [4.31, 5.45, 14.51], [4.31, 1.09, 14.51], [4.31, 9.82, 14.49], [2.87, 7.68, 15.32], [2.87, 11.96, 15.32], [2.94, 3.27, 15.17], [4.31, 13.02, 16.16], [4.31, 6.62, 16.16], [5.76, 5.48, 16.89], [5.76, 1.06, 16.89], [5.76, 9.82, 16.95], [4.35, 7.69, 17.86], [4.35, 11.95, 17.86], [4.42, 3.27, 17.47], [2.92, 12.94, 18.87], [2.92, 6.7, 18.87], [4.36, 5.37, 19.26], [4.36, 1.17, 19.26], [2.81, 3.27, 19.42], [5.76, 9.82, 7.26], [7.21, 7.65, 8.08], [7.21, 11.99, 8.08], [5.76, 0.12, 8.59], [5.76, 6.42, 8.59], [7.2, 5.43, 9.53], [7.2, 1.11, 9.53], [7.2, 9.82, 9.59], [5.76, 7.66, 10.34], [5.76, 11.99, 10.34], [5.76, 3.27, 10.33], [7.2, 0.04, 11.18], [7.2, 6.5, 11.18], [5.76, 5.4, 12.02], [5.76, 1.15, 12.02], [5.76, 9.82, 12.01], [7.2, 7.67, 12.81], [7.2, 11.98, 12.81], [7.2, 3.27, 12.82], [5.76, 0.0, 13.65], [5.76, 6.55, 13.65], [7.21, 5.45, 14.51], [7.21, 1.09, 14.51], [7.21, 9.82, 14.49], [5.76, 7.7, 15.29], [5.76, 11.94, 15.29], [5.76, 3.27, 15.16], [7.21, 13.02, 16.16], [7.21, 6.62, 16.16], [8.63, 5.48, 17.03], [8.63, 1.07, 17.03], [0.02, 9.82, 17.03], [7.17, 7.69, 17.86], [7.17, 11.95, 17.86], [7.1, 3.27, 17.47], [5.76, 13.08, 18.63], [5.76, 6.57, 18.63], [7.16, 5.37, 19.26], [7.16, 1.17, 19.26], [5.76, 3.27, 19.89], [1.44, 1.09, 30.93], [7.92, 3.27, 31.19], [7.92, 3.27, 28.02], [1.44, 1.09, 27.94], [1.44, 1.03, 24.96], [7.9, 3.27, 25.04], [8.04, 3.27, 22.13], [1.44, 0.99, 22.04], [1.44, 9.82, 30.93], [7.92, 12.0, 31.19], [7.92, 12.0, 28.02], [1.44, 9.82, 27.94], [1.44, 9.82, 24.67], [7.9, 11.96, 24.7], [8.04, 11.99, 21.19], [1.44, 9.82, 21.29], [1.44, 5.45, 30.93], [7.92, 7.63, 31.19], [7.92, 7.63, 28.02], [1.44, 5.45, 27.94], [1.44, 5.51, 24.96], [7.9, 7.67, 24.7], [8.04, 7.65, 21.2], [1.44, 5.55, 22.04], [5.76, 1.09, 30.93], [3.6, 3.27, 31.19], [3.6, 3.27, 28.02], [5.76, 1.09, 27.94], [5.76, 1.03, 24.88], [3.62, 3.27, 25.04], [3.48, 3.27, 22.13], [5.76, 1.06, 21.69], [5.76, 9.82, 30.93], [3.6, 12.0, 31.19], [3.6, 12.0, 28.02], [5.76, 9.82, 27.94], [5.76, 9.82, 24.92], [3.63, 11.96, 24.7], [3.48, 11.99, 21.19], [5.76, 9.82, 19.89], [5.76, 5.45, 30.93], [3.6, 7.63, 31.19], [3.6, 7.63, 28.02], [5.76, 5.45, 27.94], [5.76, 5.51, 24.88], [3.63, 7.67, 24.7], [3.48, 7.65, 21.2], [5.76, 5.48, 21.69]], "largest_force_eV_per_A": 0.04}, "notes_on_the_results": {"warnings": ["YSb has few states at its Fermi level, which its faces, strain or doping can therefore move, and it's calculated without spin–orbit coupling.", "The joined cell has rearranged, moving an atom of Sb in YSb by 1.9 Å, and another search could end elsewhere."]}, "run_times": ["structure search with the learned potential PET-MAD and D3 (168 atoms): 191 s on 16 vCPUs (Intel Xeon).", "r²SCAN+rVV10 relaxation of a slab in our DFT code, 3 runs (48 to 168 atoms): 32 to 345 s each on 16 vCPUs (AMD EPYC, Intel Xeon).", "r²SCAN+rVV10 single point of a slab in our DFT code, 2 runs (120 to 168 atoms): 82 to 401 s each on 60 vCPUs (AMD EPYC, Intel Xeon).", "r²SCAN+rVV10 single point of a slab in our DFT code (48 atoms): 117 s on 16 vCPUs (Intel Xeon)."]}